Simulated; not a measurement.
{"material": "amorphous Hf₃₆Al₃₅Zr₂₉ oxynitride with 38% N", "nominal_atomic_percent": {"Al": 13.81, "Hf": 14.21, "N": 23.0, "O": 37.53, "Zr": 11.45}, "how_its_cells_were_made": "The learned potential PET-MAD-S 1.6 cooled 6 melts of about 101 atoms (starting temperature 4200 to 4500 K) at 93 to 99 K/ps, with its pressure corrected to DFT's, to 45% of their starting temperature, and then to 300 K in a few ps. VASP, in r²SCAN+rVV10 without spin, then relaxed each glass's atoms and volume at 0 K. Springs kept the hot anions from pairing. So fast a quench leaves more disorder than a real glass has, and the composition may really crystallise or unmix.", "cell": "Number 5 of 6. One cell's values scatter about the glass's.", "atoms_in_the_cell": {"Al": 15, "Hf": 14, "N": 23, "O": 38, "Zr": 11}, "structure": {"method": "A learned potential's quench, last relaxed in r²SCAN+rVV10 by our DFT code.", "cubic_cell_side_angstrom": 10.692, "positions_angstrom": {"Al": [[0.42, 6.34, 0.94], [9.97, 0.88, 2.82], [6.17, 4.97, 7.9], [3.43, 5.07, 5.92], [6.17, 0.75, 7.55], [1.46, 9.54, 2.98], [9.77, 8.82, 1.75], [5.99, 4.56, 4.01], [9.15, 3.06, 7.44], [2.23, 0.96, 4.24], [0.9, 3.0, 5.87], [3.09, 5.98, 2.6], [5.81, 8.06, 8.62], [4.24, 2.63, 5.92], [0.52, 6.71, 3.71]], "Hf": [[7.38, 2.97, 9.58], [8.8, 5.14, 3.97], [9.71, 5.6, 6.9], [7.58, 2.08, 2.05], [5.48, 0.42, 0.28], [4.06, 2.88, 8.97], [5.92, 5.14, 0.77], [0.55, 8.62, 8.92], [6.42, 7.84, 2.27], [8.8, 6.29, 9.84], [0.03, 0.11, 6.01], [0.83, 3.67, 9.36], [4.73, 10.29, 5.04], [0.7, 3.55, 2.3]], "N": [[5.77, 1.19, 2.14], [10.24, 10.54, 1.36], [5.83, 8.87, 3.99], [8.53, 4.27, 5.83], [3.93, 1.94, 0.41], [4.25, 8.77, 6.34], [0.24, 4.03, 7.33], [9.73, 1.78, 6.26], [10.52, 5.46, 2.52], [5.46, 6.61, 7.48], [7.0, 6.18, 3.75], [9.78, 7.32, 8.16], [2.72, 9.8, 4.32], [4.39, 1.17, 7.09], [8.08, 4.78, 8.46], [1.33, 9.43, 7.15], [4.46, 4.15, 7.27], [8.36, 0.84, 3.66], [10.57, 5.18, 10.32], [5.6, 4.39, 9.64], [0.18, 8.32, 3.08], [6.7, 0.27, 5.75], [2.22, 1.9, 8.84]], "O": [[1.74, 1.33, 5.96], [2.72, 4.51, 9.5], [10.12, 7.76, 0.32], [0.79, 2.37, 0.31], [2.12, 6.83, 1.29], [0.36, 3.23, 4.19], [5.37, 9.15, 0.99], [7.39, 2.23, 7.52], [10.18, 6.34, 5.1], [3.7, 10.2, 9.86], [0.5, 0.29, 3.95], [2.43, 9.73, 1.5], [6.38, 9.77, 8.3], [7.51, 7.9, 6.04], [4.59, 6.66, 1.8], [2.27, 6.65, 4.08], [2.22, 7.63, 9.44], [5.79, 1.61, 9.26], [9.32, 9.47, 5.85], [3.93, 1.53, 4.38], [7.33, 6.51, 0.76], [9.48, 2.54, 9.2], [2.57, 6.34, 6.81], [7.62, 3.52, 3.51], [9.68, 2.42, 1.99], [4.71, 7.35, 9.81], [2.65, 3.59, 5.5], [2.12, 1.64, 2.52], [5.77, 3.15, 5.09], [7.74, 1.13, 0.12], [7.43, 3.74, 0.76], [2.66, 4.28, 2.33], [1.02, 10.4, 9.76], [4.6, 5.59, 4.7], [9.47, 10.1, 8.78], [5.3, 4.12, 2.42], [7.44, 7.69, 9.14], [8.12, 8.82, 2.42]], "Zr": [[2.19, 0.85, 0.37], [3.45, 8.28, 0.44], [2.45, 8.26, 5.74], [7.75, 2.16, 5.26], [2.79, 0.19, 8.0], [8.33, 8.83, 7.67], [5.77, 7.24, 5.45], [7.78, 9.69, 4.49], [9.84, 0.74, 10.3], [4.11, 2.46, 2.4], [3.57, 6.1, 8.58]]}}, "density": {"method": "The volume that VASP's r²SCAN+rVV10 gave after the learned potential's quench.", "known_error": "It was 4% from the measured density (root mean square) in 45 oxide glasses and dense films.", "g_per_cm3": 6.57}, "thermal_conductivity": {"method": "Calculated by the harmonic theory of Allen and Feldman, in r²SCAN+rVV10 without spin, by our plane-wave PAW DFT code. That relaxed the cell's atoms again at its volume, to 0.003 eV/Å, and found its force constants by perturbation theory, at 500 eV and Γ. They were interpolated to 4×4×4 wavevectors, with the long-ranged forces of the Born charges. A mode's diffusivity sums its couplings to the others by the heat flux, and we gave that sum's delta function a Gaussian's standard deviation of 1.3 meV, which is four spacings of the lower half of the modes. The modes have Bose–Einstein statistics, and the structure is frozen at every temperature. Anharmonicity, the long free paths of sound waves, any electrons' heat and a film's interfaces are left out.", "known_error": "It usually reads low, and it failed its check on films. For about 55 bulk oxide glasses at room temperature, it gave a median 0.8 of the measured value, and 0.65 to 1.1 for eight in ten. About a quarter of those were measured as diffusivities, which we multiplied by our own heat capacities. For 19 oxide and nitride films the median was 0.8 too, but that range was 0.5 to 1.6, and it predicted the changes between one laboratory's films no better than assuming none. In–Zn and In–Ga–Zn oxides read 0.45 to 0.75, and no oxide of Hf or Zr could be checked. Other temperatures are nearly unchecked, and the cold values can be much lower still, as Si₃N₄'s was at 100 K.", "at_300_k_w_per_m_k": 0.866, "along_x_y_and_z_at_300_k_w_per_m_k": [0.893, 0.868, 0.838], "by_temperature_w_per_m_k": {"100 K": 0.396, "150 K": 0.565, "200 K": 0.697, "250 K": 0.795, "300 K": 0.866, "400 K": 0.958, "500 K": 1.01, "600 K": 1.04}}, "dielectric_response": {"method": "Perturbation theory in r²SCAN+rVV10 by our DFT code, on a shifted 2×2×2 mesh, with the ions' part from the harmonic modes at Γ. One soft mode can dominate that part in a cell.", "known_error": "These weren't themselves checked against measurements. In 356 oxide cells both constants were a median 2% above those of a method in VASP, whose static constant erred by about 25% against measured oxides. That one was 1.6 to 1.8 times too high for five of nine films with much La or Zr, and only 0.4 to 0.6 of the four highest measured constants, those of Nb₂O₅, SrTa₂O₆, LaLuO₃ and a bismuth borate.", "electronic_dielectric_constant": 5.05, "static_dielectric_constant": 22.1, "mean_born_charges_e": {"Al": 2.93, "Hf": 4.83, "N": -3.0, "O": -2.5, "Zr": 4.77}}, "run_times": ["r²SCAN+rVV10 relaxation, perturbation theory with a field and Allen–Feldman sums in our DFT code (101 atoms): 609 s on 16 vCPUs (AMD EPYC)."]}